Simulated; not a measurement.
{"formula": "Hf3NbZn8", "space_group": "P3m1", "property": "orbital make-up of the electronic states", "method": {"name": "r²SCAN, with Löwdin's projections of the states", "program": "our DFT code", "known_error": "In our tests on 61 crystals, our DFT code and VASP agreed within 0.05 eV on a centre and 1 point on a share nine times in ten, but another choice of orbitals often changes a share by 10 to 60% of itself, and typically moves a centre by 0.1 eV, or by 0.3 for an early metal's d and 0.7 for a metal's p."}, "notes": ["Our DFT code projects the states on free atoms' orbitals, made orthogonal by Löwdin's method, and our own script averages over energy, so counts and shares are approximate.", "A shell's centre is the mean energy of the middle 80% of its filled states, over all its element's atoms, and its marks are the means around their 10% and 90% points. Its count includes its share of the bonds, so a formally empty shell has one too.", "In our tests against measurement (in arXiv:1505.05245 and arXiv:2007.11150), r²SCAN put the d states of Zn and Cd 1.6 to 3.2 eV too high.", "Energies are from the Fermi level, and states are counted down to −17 eV. A shell may have gaps between its marks, so its centre is a mean and needn't be a level. Weight in a distant band can pull a mark far out, and the centre too.", "Densities of states are of both spins, and are converged to about 5%, except beside narrow peaks and in dips. Those at the Fermi level are averaged over about 0.1 eV, so beside a steep edge they take in its tail.", "The rest of the states lies in shells that aren't named, such as most elements' outer s, or in no orbital, as between the atoms. Most metals' empty p shells aren't projected on, so their neighbours' counts and shares take in part of that weight.", "These states are calculated without spin–orbit coupling, which would split Hf 5d.", "The remaining notes are on the crystal's structure and ground state.", "r²SCAN can give a metal moments that are too large, or that the real one lacks, and can choose the wrong order."], "caution": "The crystal's structure or ground state is in some doubt; see the notes after the results.", "values": {"filled_shells": {"Hf 5d": {"electrons_per_atom": 3.6, "centre_eV": -1.82, "lower_mark_eV": -6.0, "upper_mark_eV": -0.3}, "Nb 4d": {"electrons_per_atom": 4.8, "centre_eV": -1.6, "lower_mark_eV": -5.0, "upper_mark_eV": -0.3}, "Zn 3d": {"electrons_per_atom": 9.9, "centre_eV": -7.43, "lower_mark_eV": -8.0, "upper_mark_eV": -6.9}}, "states_at_the_fermi_level_per_eV_per_atom": 0.45, "mean_states_per_eV_per_atom_in_ranges_from_the_fermi_level": {"−1.5 to 0 eV": 0.68, "−0.3 to 0 eV": 0.53, "0 to 0.3 eV": 0.52, "0 to 1.5 eV": 0.4}, "shares_at_the_fermi_level_percent": {"Hf 5d": 48, "Nb 4d": 25, "Zn 3d": 2, "the rest": 24}, "states_at_the_fermi_level_per_eV_per_atom_of_its_element": {"Hf 5d": 0.88, "Nb 4d": 1.36, "Zn 3d": 0.015}}, "structure": {"cell": {"a": 5.145, "c": 8.259}, "sites": [["Hf", "1a", 0, 0, 0], ["Hf", "1a", 0, 0, 0.3717], ["Hf", "1b", "1/3", "2/3", 0.511], ["Nb", "1b", "1/3", "2/3", 0.8718], ["Zn", "1c", "2/3", "1/3", 0.4378], ["Zn", "1c", "2/3", "1/3", 0.9378], ["Zn", "3d", 0.4944, 0.5056, 0.1863], ["Zn", "3d", 0.8382, 0.1618, 0.691]], "relaxed_in": "r²SCAN", "starting_structure": "a calculated one from the Alexandria database"}, "ground_state": {"method": "r²SCAN", "program": "our DFT code", "energy_above_hull_meV_per_atom": 12, "magnetic_order": "ferromagnetic", "kind_of_order_is_decided_in_this_method": false}, "notes_on_the_results": {"notes": ["Within 1.5 eV of the Fermi level the density of states, per eV and atom and averaged over about 0.1 eV, is highest (0.81) at −0.95 eV. It stays above half of that from −2.12 to +0.78 eV, which reaches beyond those 1.5 eV. Within 1.5 eV of the Fermi level it is lowest (0.25) at +1.25 eV.", "The remaining notes are on the crystal's structure and ground state.", "The magnetic order is undecided, since the lowest states are too close to rank with confidence."]}, "run_times": {"this_property": ["Our DFT code, r²SCAN single point with density of states, 2 runs (12 atoms, 320 k-points, 1,800-point k-mesh for the density of states, spin-polarised): 4.0 to 4.1 min each on 16 vCPUs (Intel Xeon)."]}}